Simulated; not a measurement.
{"formula": "Ti7O13", "space_group": "P-1", "property": "magnetic ground state among collinear orders", "method": {"name": "r²SCAN+U (U = 1.4 eV on Ti)", "program": "dft", "known_error": "On oxides and halides with a U in our tests, it told rightly whether a magnet has a net moment or is an antiferromagnet in 158 of 184, missed measured ordered moments by 0.3 μB on average, and gave an order to 10 of 11 that really have none."}, "notes": ["The moments are spins alone, and a site's is that within a sphere whose radius is about 0.4 of its atom's shortest bond.", "A label such as Ti1 counts that element's sites, in the structure's order.", "A U can give moments to a compound with one d electron that really has none, as it does the metal SrVO₃, and VO₂, whose ions really pair."], "caution": "Some of these results are doubtful; see the notes after them.", "values": {"magnetic_order": "ferrimagnetic", "kind_of_order_is_decided_in_this_method": false, "net_moment_μB_per_formula_unit": 1.0, "magnetisation_T": 0.055, "site_moments_μB": {"Ti1": 0.58, "Ti2": 0.58, "Ti3": [0.55, -0.55], "Ti5": [0.08, -0.05], "Ti7": 0.06, "Ti8": 0.07}, "list_of_orders": [{"order": "spins opposed in all of the Ti3–Ti3 pairs at 3.31 Å, all at 4.67 Å and none of the Ti2–Ti3 pairs at 5.41 Å", "energy_meV_per_magnetic_atom": -3.8}, {"order": "the ground state's order (spins opposed in all of the Ti3–Ti3 pairs at 3.31 Å, all at 4.67 Å and half of the Ti2–Ti3 pairs at 5.41 Å)", "energy_meV_per_magnetic_atom": -3.5}, {"order": "spins opposed in all of the Ti3–Ti3 pairs at 3.31 Å, all at 4.67 Å and all of the Ti2–Ti3 pairs at 5.41 Å", "energy_meV_per_magnetic_atom": -3.0}, {"order": "parallel spins", "energy_meV_per_magnetic_atom": 0}]}, "structure": {"cell": {"a": 5.586, "b": 7.147, "c": 11.329, "alpha": 83.6, "beta": 89.4, "gamma": 71.47}, "sites": [["Ti", "1a", 0, 0, 0], ["Ti", "1c", 0, 0.5, 0], ["Ti", "2i", 0.2062, 0.2871, 0.5573], ["Ti", "2i", 0.2132, 0.7856, 0.5538], ["Ti", "2i", 0.2094, 0.4918, 0.2948], ["Ti", "2i", 0.2149, 0.9963, 0.292], ["Ti", "2i", 0.3902, 0.2595, 0.8536], ["Ti", "2i", 0.3901, 0.7607, 0.8574], ["O", "2i", 0.0406, 0.4186, 0.8274], ["O", "2i", 0.0467, 0.5775, 0.5909], ["O", "2i", 0.1184, 0.7256, 0.9443], ["O", "2i", 0.1319, 0.7357, 0.3773], ["O", "2i", 0.149, 0.8674, 0.7054], ["O", "2i", 0.2031, 0.0415, 0.4697], ["O", "2i", 0.2418, 0.9047, 0.1419], ["O", "2i", 0.291, 0.0273, 0.8944], ["O", "2i", 0.3153, 0.217, 0.2487], ["O", "2i", 0.3725, 0.3261, 0.011], ["O", "2i", 0.4373, 0.1845, 0.6858], ["O", "2i", 0.4528, 0.3464, 0.44], ["O", "2i", 0.5083, 0.4955, 0.7955]], "relaxed_in": "r²SCAN+U (U = 1.4 eV on Ti)", "starting_structure": "a measured one from the Crystallography Open Database"}, "ground_state": {"method": "r²SCAN+U", "program": "dft", "energy_above_hull_meV_per_atom": 1}, "notes_on_the_results": {"notes": ["By their coarse meshes of k-points, the list's energies can be several meV off.", "The magnetic order is undecided, since the lowest states are too close to rank with confidence. One of them has opposed spins and no net moment, and the values are for another. Spins are opposed in all of the Ti3–Ti3 pairs at 3.31 Å and in none of the Ti1–Ti2 pairs at 3.57 Å.", "No state is clearly lower than this one, of those found from 19 collinear starts. The list's distances and energies, per magnetic atom, are from rougher runs with fewer k-points, on the structure relaxed from parallel spins. With the full k-points, and relaxed only where that promised a gain, this state lies 3.4 meV per magnetic atom below parallel spins. The list leaves out further states, from −1.7 up. The atoms that count as magnetic here are 2/7 of the Ti.", "The electrons with a U may settle in several states, and this is the lowest that a search found in this cell."]}}